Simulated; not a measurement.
{"formula": "MnInGaF6", "space_group": "P312", "property": "surface energy and band edges", "of": {"face": "(1 0 -1 2)", "terminations": ["half a plane of InF2, with F at 0.60 Å beneath it as cut", "half a plane of InF2, with F at 0.63 Å and MnF at 0.79 Å beneath it as cut"]}, "method": {"name": "r²SCAN+U (U = 1.7 eV on Mn) on a slab", "program": "dft"}, "notes": ["The cut leaves half of one plane on each side, and a face that ends in a whole plane can have very different values.", "The cut breaks 8.3 In–F (2.76 Å), 1.7 Ga–F (1.90 Å) and 1.7 Mn–F (2.13 Å) bonds per nm², for the two new faces together.", "The slab's two sides differ, so its energy and stress are their means, and any pair of numbers is in the order of the terminations.", "With a U, the d or f electrons at a face may have several states, and no other was sought.", "The slab is bare and stoichiometric. A learned potential (PET-OMat) chose its cut.", "The remaining notes are on the crystal's structure and ground state.", "In our tests on five chlorides and bromides, the gap in r²SCAN with a U was up to 1.5 eV too narrow. We have tested no fluoride, whose gap may be several eV too narrow.", "r²SCAN+U can choose the wrong magnetic order, or give one to a crystal that really has none."], "caution": "Some of these results are doubtful; see the notes after them.", "values": {"mean_surface_energy_J_per_m2": null, "ionisation_energy_eV": null, "electron_affinity_eV": null}, "structure": {"cell": {"a": 5.434, "c": 5.819}, "sites": [["Mn", "1a", 0, 0, 0], ["In", "1d", "1/3", "2/3", 0.5], ["Ga", "1e", "2/3", "1/3", 0], ["F", "6l", 0.3639, 0.0594, 0.8158]], "relaxed_in": "r²SCAN+U (U = 1.7 eV on Mn)", "starting_structure": "a calculated one from the Alexandria database", "slab": {"atoms": 144, "thickness_A": 19.8, "surface_cell": {"a": 10.87, "b": 11.07, "gamma": 90.0}}}, "ground_state": {"method": "r²SCAN+U", "program": "dft", "energy_above_hull_meV_per_atom": 32, "magnetic_order": "ferromagnetic", "kind_of_order_is_decided_in_this_method": false}, "notes_on_the_results": {"notes": ["As cut, the slab has an electric field inside, from a polar cut or from charge that passes between its sides, and it wasn't relaxed. Another termination of this face needn't have one. Such a field tilts a slab's levels, and makes its energy depend on its thickness. So its figures are unreliable, and none is given as a value.", "The remaining notes are on the crystal's structure and ground state.", "The magnetic order is undecided, since the lowest states are too close to rank with confidence.", "The gap depends on the order: in r²SCAN+U and on the same k-points, another state, with opposed spins and no net moment, has a gap that is 0.21 eV wider."], "on_the_method": {"known_error": "None applies, since it gives no value."}}, "run_times": {"this_property": ["The learned potential PET-OMat, first guess at the structure, which DFT may not use (9 atoms): 10 s on 4 vCPUs (AMD EPYC).", "The learned potential PET-OMat, screening and relaxations of candidate slabs, 4 runs (at most 96 atoms): from 78 s (1 face) to 6.9 min (13 faces) on 16 vCPUs (AMD EPYC), summing to 14 min.", "r²SCAN+U relaxation in a fixed cell, 6 runs (spin-polarised, cell with vacuum): from 49 s (36 atoms, 6 k-points, 6 steps) to 3.5 min (117 atoms, 4 k-points, 7 steps) on 16 vCPUs (AMD EPYC), summing to 12 min.", "r²SCAN+U single point, 15 runs (spin-polarised): from 16 s (18 atoms, 60 k-points) to 7.0 min (144 atoms, 4 k-points, cell with vacuum) on 16 vCPUs (AMD EPYC), summing to 27 min.", "r²SCAN+U single point, 3 runs (spin-polarised): from 19 s (9 atoms, 84 k-points) to 43 s (18 atoms, 40 k-points) on 4 vCPUs (AMD EPYC), summing to 94 s.", "r²SCAN+U single point (144 atoms, 25 k-points, spin-polarised, cell with vacuum): 20 min on 32 vCPUs (AMD EPYC).", "r²SCAN+U single point with band energies, 3 runs (spin-polarised, cell with vacuum): from 1.7 min (54 atoms, 12 k-points, bands at 18 k-points) to 6.3 min (117 atoms, 6 k-points, bands at 12 k-points) on 16 vCPUs (AMD EPYC), summing to 13 min.", "r²SCAN+U single point with band energies (9 atoms, 4×4×4 k-mesh, bands at 1 k-point, spin-polarised): 7 s on 4 vCPUs (AMD EPYC).", "HSE06 single point with band energies (9 atoms, 4×4×4 k-mesh, bands at 2 k-points, spin-polarised): 33 s on 16 vCPUs (AMD EPYC).", "HSE06 single point, 3 runs (spin-polarised, cell with vacuum): from 2.4 min (36 atoms, 6 k-points) to 3.6 min (81 atoms, 2 k-points) on 16 vCPUs (AMD EPYC), summing to 9.4 min.", "Together these used 31 vCPU-hours.", "These runs were for 5 cuts of its faces together."]}}